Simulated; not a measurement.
{"formula": "Ba3P2Se8", "space_group": "P2_1/c", "property": "point defect", "of": {"defect": "Se vacancy", "site": ["Se", "4e", 0.0695, 0.716, 0.8975]}, "method": {"name": "DD-RSH-CAM supercell at one k-point, with the atoms held where r²SCAN+rVV10 left them after a search in PBEsol, and corrected for its size", "program": "VASP 6.6.1, with our DFT code for the band gap and the permittivities, and pydefect 0.10.1 for the correction", "known_error": "Seven anion vacancies' levels were 0.2 eV from measured ones on average."}, "notes": ["Only the nearest neighbours are listed, so longer bonds may be left out.", "The remaining notes are on the crystal's structure and ground state.", "The gap in r²SCAN+rVV10 is typically 20 to 30% too narrow, by our tests."], "caution": "Some of these results are doubtful; see the notes after them.", "values": {"host_band_gap_eV": 2.45, "stable_charges": null, "transition_levels": [{"charges": "+2/0", "above_valence_band_eV": null, "below_conduction_band_eV": null}]}, "structure": {"cell": {"a": 18.019, "b": 6.888, "c": 12.241, "beta": 89.69}, "sites": [["Ba", "4e", 0.0783, 0.0083, 0.1478], ["Ba", "4e", 0.2545, 0.0682, 0.4719], ["Ba", "4e", 0.4231, 0.516, 0.3271], ["P", "4e", 0.1389, 0.5459, 0.3326], ["P", "4e", 0.3619, 0.0206, 0.1673], ["Se", "4e", 0.0695, 0.716, 0.8975], ["Se", "4e", 0.0908, 0.2309, 0.8927], ["Se", "4e", 0.1248, 0.5472, 0.1537], ["Se", "4e", 0.2486, 0.5856, 0.409], ["Se", "4e", 0.2513, 0.1429, 0.2005], ["Se", "4e", 0.3781, 0.7345, 0.0913], ["Se", "4e", 0.4199, 0.0098, 0.326], ["Se", "4e", 0.421, 0.2345, 0.0646]], "relaxed_in": "r²SCAN+rVV10", "starting_structure": "a calculated one from the Materials Project"}, "ground_state": {"method": "r²SCAN+rVV10", "program": "our DFT code", "energy_above_hull_meV_per_atom": 7, "magnetic_order": "none"}, "notes_on_the_results": {"notes": ["Charges from +2 to 0 were calculated, in a supercell of 104 atoms whose images lie 13.8 Å apart. There, at one mean-value k-point, away from Γ, VASP relaxed eight defect structures with PBEsol, and then, with r²SCAN+rVV10, the best at each charge that the defect held. A relaxation stops, often at its first step in the second functional, once it is predicted to gain under 4 meV more in the first or 8 meV in the second, and that gain is counted. One that runs out of steps may have up to 50 meV left. The size correction (after Kumagai and Oba) uses a static permittivity of 11.2 to 13.6 by axis. Of three sites it is on the one that is lowest at a charge of +2, by 0.18 and 0.20 eV in PBEsol. Its other charges were started only there, and on another site its levels may differ. Of the eight sites that Se has, only three were calculated.", "VASP then ran DD-RSH-CAM on two of the defect's structures and on the perfect cell, with the atoms held. Those are the states that were stable in r²SCAN or might become so, and the hybrid hasn't tested any other charge. The valence-band top is the perfect cell's highest level, moved by r²SCAN's step from its k-point to the true top, and the gap of 2.5 eV is DD-RSH-CAM's by our DFT code. DD-RSH-CAM's share of exact exchange falls from 100% at short range to 17% at long range, which is the inverse of the crystal's electronic permittivity, and is half way between at 0.4 Å.", "As the Fermi level rises through the gap, the defect's charge seems to go from +2 to 0. (+2/0) isn't settled: at a charge of +1, the search for a trapped electron found only one that has at most a quarter of its orbital on any one atom, and whose depth this method can't give. Such a carrier can still be a small polaron that one atom shares with its neighbours. By r²SCAN or r²SCAN+rVV10, with the self-interaction taken out, most that we examined had over two thirds of their orbital on seven atoms. Whatever that state's energy, the charges +2 and 0 cross 0.79 eV above the valence-band top and 1.66 eV below the conduction-band bottom. The charge of 0 may not be stable at all, since the state at a charge of +1 may lie lower. No negative state was found to be stable in the gap.", "Counting from the valence-band top, the study from r²SCAN+rVV10's energies, in HSE06's gap of 2.0 eV, has (+2/0) unsettled at 0.49 eV. Not all of that study's levels are settled.", "At a charge of +2, one P atom nearby moves 1.1 Å away from the site, and then has 4 Se at 2.16 to 2.58 Å. At a charge of 0, its nearest P (at first 2.21 Å away) moves about 0.85 Å outwards.", "At a charge of 0, DD-RSH-CAM leaves a force of 0.8 eV/Å, net of any in the perfect cell, on an atom, so that state might gain up to some tenths of an eV by relaxing.", "No run was made at a negative charge, since the search stops where PBEsol shows no level of the defect's own for more electrons, so such a state isn't ruled out.", "The remaining notes are on the crystal's structure and ground state.", "Learned potentials relaxed some other structures of this formula and put them higher, and DFT didn't calculate them, so one may still be lower."]}, "run_times": {"this_property": ["Our DFT code, r²SCAN DFPT permittivity and Born charges with their ground state (52 atoms, 12 k-points, further k-points of its own for the field's response): 3.9 min on 16 vCPUs (AMD EPYC).", "Our DFT code, RPA@r²SCAN dielectric matrix at one q-point with its ground state (52 atoms, 2 k-points, 6,338 empty bands, 100 eV screening cutoff): 69 min on 16 vCPUs (AMD EPYC).", "Our DFT code, DD-RSH-CAM single point (52 atoms, 4 k-points): 8.9 min on 32 vCPUs (AMD EPYC).", "Our DFT code, r²SCAN single point, 2 runs (52 atoms): 12 s (8 k-points) and 31 s (30 k-points) on 16 vCPUs (AMD EPYC).", "Our DFT code, r²SCAN single point with band energies, 3 runs (52 atoms): from 19 s (8 k-points, bands at 5 k-points) to 51 s (8 k-points, bands at 32 k-points) on 16 vCPUs (AMD EPYC), summing to 1.7 min.", "Our DFT code, HSE06 single point (52 atoms, 4 k-points): 7.3 min on 32 vCPUs (AMD EPYC).", "Our DFT code, r²SCAN DFPT Γ-point phonons, permittivity and Born charges with their ground state (52 atoms, 12 k-points, further k-points of its own for the field's response): 15 min on 16 vCPUs (AMD EPYC).", "pydefect, finite-size charge corrections, 12 runs: 2 to 5 s each on 4 vCPUs, summing to 32 s.", "Its runs, timed or not, include those on the perfect crystal, and the semilocal search for the defect's structures."]}}